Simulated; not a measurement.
{"formula": "Mn3OF5", "space_group": "P-1", "property": "refractive index and optical absorption", "method": {"name": "r²SCAN+U by independent particles, moved to HSE06's gap, without excitons, local fields, phonons or spin–orbit coupling", "program": "dft", "known_error": "We have no test on magnets, and in our tests on 54 other crystals with direct gaps over 1.2 eV, it missed the refractive index measured below the gap by 3% on average."}, "notes": ["The onsets share the error of HSE06's gap. In our tests on 44 magnetic insulators of 3d metals, HSE06 missed the measured gap, mostly an edge of absorption, by 0.7 eV on average, and was usually too wide.", "Coordinates of k are in the reciprocal axes of the conventional cell.", "The remaining notes are on the crystal's structure and ground state.", "In our tests on five chlorides and bromides, the gap in r²SCAN with a U was up to 1.5 eV too narrow. We have tested no fluoride, whose gap may be several eV too narrow.", "r²SCAN+U can choose the wrong magnetic order, or give one to a crystal that really has none."], "caution": "Some of these results are doubtful; see the notes after them.", "values": {"refractive_index_at_long_wavelengths": 1.96, "electronic_permittivity": 3.83, "refractive_index_at_589_nm": 2.24, "refractive_index_at_589_nm_by_polarisation": {"at 27° from c": 0.98, "at 41° from a": 1.74, "at 38° from b": 3.48}, "birefringence_at_long_wavelengths": 0.627, "birefringence_at_589_nm": 2.504, "abbe_number": null, "onset_of_direct_absorption_at_1_per_μm_eV": 1.77, "onset_above_band_gap_eV": 0.17, "onset_of_direct_absorption_at_10_per_μm_eV": 1.83, "direct_absorption_at_589_nm_per_μm": 26, "efficiency_of_an_ideal_solar_cell_0.5_μm_thick_by_direct_absorption_percent": 24.2}, "structure": {"cell": {"a": 4.797, "b": 5.658, "c": 8.112, "alpha": 87.64, "beta": 89.32, "gamma": 86.64}, "sites": [["Mn", "1a", 0, 0, 0], ["Mn", "1e", 0.5, 0.5, 0], ["Mn", "2i", 0.0004, 0.3363, 0.6637], ["Mn", "2i", 0.4625, 0.8522, 0.6908], ["O", "2i", 0.2871, 0.781, 0.9196], ["F", "2i", 0.1775, 0.9768, 0.2306], ["F", "2i", 0.1898, 0.6418, 0.5697], ["F", "2i", 0.2144, 0.2786, 0.8941], ["F", "2i", 0.315, 0.4696, 0.221], ["F", "2i", 0.3199, 0.1494, 0.549]], "relaxed_in": "r²SCAN+U (U = 1.7 eV on Mn)", "starting_structure": "a calculated one from the Materials Project"}, "ground_state": {"method": "r²SCAN+U", "program": "dft", "energy_above_hull_meV_per_atom": 42, "magnetic_order": "ferrimagnetic"}, "notes_on_the_results": {"notes": ["Every transition is moved up by 0.91 eV, which makes the least direct gap 1.77 eV, as in HSE06. The band gap in HSE06 is 1.60 eV, and without phonons nothing is absorbed between the two.", "The transition across r²SCAN+U's least direct gap, at a point near k = (0.16, 0.35, −0.27), is weak: its Kane energy 2|p|²/m is 0.19 eV, as a mean over polarisations. No transition at that point up to 3.0 eV higher has a mean Kane energy of 1 eV. But absorption is strong just above that gap, so the transition across the least direct gap doesn't describe the edge.", "Some polarisation reaches 1 per μm at 1.77 eV, and at 1.87 eV all of them do, a spread of 0.10 eV. The first polarisation lies at 27° from c and the last at 40° from a, 88° apart.", "Up to 9 eV, the mean ε₂, smoothed by 0.1 eV, has 5 peaks, of which the lowest in energy and the most prominent are 6.0 at 2.0 eV, 0.91 at 3.6 eV, 1.0 at 4.3 eV and 1.8 at 7.3 eV.", "Light of 589 nm lies above the direct gap, so the index there is the real part of a complex one, which we haven't tested and which can change fast with the wavelength. The mean index doesn't rise from 656 nm to 486, where it is 2.99 and 1.19, so it has no Abbe number.", "Sunlight (AM1.5G) offers 25.5 mA/cm² above the band gap of 1.60 eV, of which a film 500 nm thick on a mirror, with no reflection at its front, absorbs 20.4 by direct transitions. With only the radiative loss of a perfect absorber with that gap, a film's efficiency would be 24.2%. That is as uncertain as the absorption near the edge.", "The shift exceeds the gap that it corrects, so the strength of the absorption near the edge is uncertain. Where that absorption is strong, the index is uncertain too, even at long wavelengths. In a magnet one shift for all transitions is crude, and those within an ion's own shell, which colour many such crystals, are missing.", "The remaining notes are on the crystal's structure and ground state.", "Another structure of this formula, one from the Materials Project in space group C2/m, lies 21 meV per atom below the crystal."]}, "run_times": {"this_property": ["HSE06 single point with band energies (18 atoms, 36 k-points, bands at 6 k-points, spin-polarised): 56 s on 16 vCPUs (Intel Xeon).", "r²SCAN+U single point with independent-particle optics (18 atoms, 192 k-points, 170 bands, k·p interpolation between the k-points, spin-polarised): 2.7 min on 16 vCPUs (Intel Xeon).", "r²SCAN+U single point with independent-particle optics (18 atoms, 192 k-points, 1 k-point for the optics, 53 empty bands, spin-polarised): 2.7 min on 16 vCPUs (Intel Xeon).", "Together these used 1.7 vCPU-hours."]}}